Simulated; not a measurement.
{"formula": "Cr9Ru4", "space_group": "R-3m", "property": "Bader charges", "method": {"name": "r²SCAN, with Bader's analysis of the density", "program": "our DFT code", "known_error": "In our tests on over 100 crystals, our DFT code's and VASP's mean charges of an element differed by 0.01 e in the median, and by about 0.3 e at most, in perchlorates, where our DFT code's match a calculation with all the electrons."}, "notes": ["Sites are numbered by element in the order of the structure's list, and are given only where an element's atoms differ by 0.05 e or more.", "A Bader charge is not an oxidation state: in a salt it's usually smaller, and in an alloy it also counts how the atoms share the space.", "Our own script averages the atoms' charges, and gives any maximum of the density on a bond between two like atoms of a non-metal or metalloid to those atoms.", "Electrons between the atoms, as in an electride, count as an atom's unless the density has a maximum there.", "The remaining notes are on the crystal's structure and ground state.", "r²SCAN puts the magnetic metals Cr, Fe and Co too low in energy beside many of their compounds, so one that has been made can seem unstable, most of all where that element is among its competing phases.", "r²SCAN can give a metal moments that are too large, or that the real one lacks, and can choose the wrong order.", "r²SCAN's large moments on Cr made several metals' volumes over 5% too large in our tests."], "values": {"mean_charges_e": {"Cr": 0.32, "Ru": -0.71}, "charges_of_unlike_sites_e": {"Cr1": 0.34, "Cr2": 0.51, "Cr3": 0.25, "Ru1": -0.59, "Ru2": -0.83}, "mean_basin_volumes_Å3": {"Cr": 10.7, "Ru": 16.5}}, "structure": {"cell": {"a": 4.643, "c": 26.125}, "sites": [["Cr", "3a", 0, 0, 0], ["Cr", "6c", 0, 0, 0.1678], ["Cr", "18h", 0.1655, 0.8345, 0.7426], ["Ru", "6c", 0, 0, 0.3472], ["Ru", "6c", 0, 0, 0.4542]], "relaxed_in": "r²SCAN", "starting_structure": "a calculated one from the Open Quantum Materials Database"}, "ground_state": {"method": "r²SCAN", "program": "our DFT code", "energy_above_hull_meV_per_atom": 223, "magnetic_order": "antiferromagnetic"}, "run_times": {"this_property": ["Our DFT code, r²SCAN single point with Bader charges (26 atoms, 289 k-points, spin-polarised): 3.4 min on 16 vCPUs (Intel Xeon)."]}}